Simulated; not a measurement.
{"formula": "Pd4Pt4In", "space_group": "I4/mmm", "property": "electric field gradients and quadrupole couplings", "method": {"name": "r²SCAN", "program": "dft", "known_error": "In our tests on 74 crystals, 83 quadrupole couplings of various elements lay typically 10% from the measured ones, and within 25% four times in five, though small ones can be far off."}, "notes": ["Spin–orbit coupling is left out, which can move the gradients at and beside Pt and In. In our tests it moved some heavy elements' by next to nothing, and Bi's in Bi₂Se₃ by over half."], "caution": "Some of these results are doubtful; see the notes after them.", "structure": {"cell": {"a": 8.465, "c": 3.888}, "sites": [["Pd", "8h", 0.3328, 0.3328, 0], ["Pt", "8i", 0.3353, 0, 0], ["In", "2a", 0, 0, 0]], "relaxed_in": "r²SCAN", "starting_structure": "a calculated one from the Alexandria database"}, "values": {"sites": null}, "ground_state": {"method": "r²SCAN", "program": "dft", "energy_above_hull_meV_per_atom": 1, "magnetic_order": "none"}, "notes_on_the_results": {"notes": ["The gradients are for atoms at rest. Vzz is the tensor's principal value of largest size, in 10²¹ V/m², and η its asymmetry. None is given as a value, since a gradient at Pt didn't settle.", "The gradient at Pt didn't settle, since its Vzz of about −0.53 changes by 0.21 on a coarser mesh of k-points.", "Vzz at other sites: Pd +1.84, In +1.94.", "At another element's site that isn't called unsure, a coarser mesh of k-points may change the gradient by up to a quarter, or by 0.04 × 10²¹ V/m² where it is small."]}, "run_times": {"this_property": ["r²SCAN single point with electric field gradients (9 atoms, 3,000 k-points, 800 eV cutoff): 38 s on 16 vCPUs (AMD EPYC).", "r²SCAN single point with electric field gradients (9 atoms, 1,440 k-points, 800 eV cutoff): 83 s on 4 vCPUs (AMD EPYC).", "Together these used 16 vCPU-minutes."]}}